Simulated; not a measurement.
{"formula": "Sr2NiRhGa4", "space_group": "Amm2", "property": "Bader charges", "method": {"name": "r²SCAN, with Bader's analysis of the density", "program": "our DFT code", "known_error": "In our tests on over 100 crystals, our DFT code's and VASP's mean charges of an element differed by 0.01 e in the median, and by about 0.3 e at most, in perchlorates, where our DFT code's match a calculation with all the electrons."}, "notes": ["Sites are numbered by element in the order of the structure's list, and are given only where an element's atoms differ by 0.05 e or more.", "A Bader charge is not an oxidation state: in a salt it's usually smaller, and in an alloy it also counts how the atoms share the space.", "Our own script averages the atoms' charges, and gives any maximum of the density on a bond between two like atoms of a non-metal or metalloid to those atoms.", "Electrons between the atoms, as in an electride, count as an atom's unless the density has a maximum there."], "structure": {"cell": {"a": 7.197, "b": 4.103, "c": 11.208}, "sites": [["Sr", "2a", 0, 0, 0], ["Sr", "2b", 0.5, 0, 0.0997], ["Ni", "2a", 0, 0, 0.2678], ["Rh", "2b", 0.5, 0, 0.8304], ["Ga", "4c", 0.1823, 0, 0.7251], ["Ga", "4c", 0.3, 0, 0.3692]], "relaxed_in": "r²SCAN", "starting_structure": "a calculated one from the Open Quantum Materials Database"}, "values": {"mean_charges_e": {"Sr": 1.34, "Ni": -0.75, "Rh": -1.17, "Ga": -0.19}, "charges_of_unlike_sites_e": {"Ga1": -0.26, "Ga2": -0.13}, "mean_basin_volumes_Å3": {"Sr": 19.8, "Ni": 17.3, "Rh": 23.0, "Ga": 21.4}}, "ground_state": {"method": "r²SCAN", "program": "our DFT code", "energy_above_hull_meV_per_atom": 41, "magnetic_order": "none"}, "run_times": {"this_property": ["Our DFT code, r²SCAN single point with Bader charges (8 atoms, 540 k-points): 47 s on 4 vCPUs (AMD EPYC)."]}}